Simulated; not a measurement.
{"formula": "FeRuP4", "space_group": "P2/m", "property": "Seebeck coefficient against doping and temperature", "of": {"carriers": "holes"}, "method": {"name": "Boltzmann equation at a constant relaxation time, on HSE06's bands with spin–orbit coupling, as our own script fitted them to its levels and r²SCAN's", "program": "The DFT code and BoltzTraP2 26.3.1", "known_error": "In our tests on 16 doped crystals with gaps under 1 eV in r²SCAN, it missed 66 measured coefficients by 20 μV/K in the median, and nine in ten by under 70."}, "notes": ["BoltzTraP2 interpolated the bands from 659 k-points that symmetry leaves distinct, and misses further points near the edges by about 1 meV.", "Each mass is that of one parabolic band with as many holes and the same conductivity or Seebeck coefficient. Those are of the holes alone, and count the undoped crystal's own among them.", "The values without an axis are for grains of all orientations side by side. In so low a symmetry the axes are the conductivity's principal ones, which are found anew at each doping and temperature.", "While one sign of carrier conducts, the coefficient depends on how the relaxation time changes with energy, and not on its length. The second set of values has scattering in proportion to the density of states, which in doped crystals missed measurements by more, nearly always falling short, and sometimes had the wrong sign.", "Doping only moves the Fermi level in the static crystal's bands, which is crude at 10²¹ per cm³. Phonon drag and polarons are left out, and whether the crystal can be so doped or so heated isn't calculated.", "The remaining notes are on the crystal's structure and ground state.", "r²SCAN puts the magnetic metals Cr, Fe and Co too low in energy beside many of their compounds, so one that has been made can seem unstable, most of all where that element is among its competing phases."], "caution": "Some of these results are doubtful; see the notes after them.", "structure": {"cell": {"a": 5.023, "b": 2.82, "c": 5.771, "beta": 90.04}, "sites": [["Fe", "1a", 0, 0, 0], ["Ru", "1h", 0.5, 0.5, 0.5], ["P", "2m", 0.1584, 0, 0.6349], ["P", "2n", 0.3247, 0.5, 0.1221]], "relaxed_in": "r²SCAN", "starting_structure": "a calculated one from the Open Quantum Materials Database"}, "values": {"net_doping_per_cm3": [1e+18, 1e+19, 1e+20, 1e+21], "seebeck_coefficient_microvolt_per_K": {"300 K": [477, 287, 134, 55], "600 K": [609, 412, 230, 105], "900 K": [662, 493, 302, 147]}, "seebeck_coefficient_with_scattering_by_density_of_states_microvolt_per_K": {"300 K": [373, 186, 66, -23], "600 K": [500, 305, 131, 9], "900 K": [556, 380, 192, 44]}, "seebeck_coefficient_by_axis_microvolt_per_K": {"best conducting": {"300 K": [489, 301, 149, 65], "600 K": [633, 436, 252, 118], "900 K": [704, 516, 323, 160]}, "second": {"300 K": [460, 271, 123, 42], "600 K": [587, 390, 206, 89], "900 K": [621, 470, 280, 132]}, "third": {"300 K": [477, 284, 121, 35], "600 K": [586, 390, 209, 82], "900 K": [610, 463, 273, 121]}}, "conductivity_over_relaxation_time_1e18_per_ohm_m_s": {"300 K": [0.076, 0.74, 6.7, 44], "600 K": [0.06, 0.6, 5.6, 40], "900 K": [0.049, 0.47, 4.5, 35]}, "conductivity_over_relaxation_time_by_axis_1e18_per_ohm_m_s": {"best conducting": {"300 K": [0.093, 0.93, 9.2, 79], "600 K": [0.087, 0.87, 8.6, 72], "900 K": [0.078, 0.76, 7.5, 64]}, "second": {"300 K": [0.069, 0.66, 5.4, 27], "600 K": [0.047, 0.46, 4.2, 24], "900 K": [0.035, 0.33, 3.1, 21]}, "third": {"300 K": [0.065, 0.64, 5.3, 25], "600 K": [0.047, 0.46, 4.1, 23], "900 K": [0.034, 0.32, 3.0, 20]}}, "undoped_seebeck_coefficient_microvolt_per_K": {"600 K": 304, "900 K": 161}, "undoped_seebeck_coefficient_with_scattering_by_density_of_states_microvolt_per_K": {"600 K": 470, "900 K": 201}, "undoped_seebeck_coefficient_by_axis_microvolt_per_K": {"best conducting": {"600 K": 727, "900 K": 590}, "second": {"600 K": 85, "900 K": -122}, "third": {"600 K": 42, "900 K": -84}}, "undoped_conductivity_over_relaxation_time_1e18_per_ohm_m_s": {"600 K": 0.00018, "900 K": 0.012}, "undoped_conductivity_over_relaxation_time_by_axis_1e18_per_ohm_m_s": {"best conducting": {"600 K": 0.00019, "900 K": 0.014}, "second": {"600 K": 0.00017, "900 K": 0.012}, "third": {"600 K": 0.00017, "900 K": 0.011}}, "undoped_carriers_of_each_sign_per_cm3": {"600 K": 1900000000000000.0, "900 K": 1.6e+17}, "fermi_level_below_the_valence_band_top_eV": {"300 K": [-0.07, -0.01, 0.08, 0.25], "600 K": [-0.22, -0.1, 0.04, 0.22], "900 K": [-0.4, -0.22, -0.04, 0.19]}, "conductivity_mass_in_electron_masses": {"300 K": [0.37, 0.38, 0.42, 0.65], "600 K": [0.47, 0.47, 0.5, 0.71], "900 K": [0.6, 0.6, 0.63, 0.8]}, "seebeck_mass_in_electron_masses": {"300 K": [0.88, 0.92, 1.1, 1.9], "600 K": [1.2, 1.2, 1.3, 1.9], "900 K": [1.5, 1.5, 1.6, 2.0]}, "highest_power_factor_over_relaxation_time_1e10_W_per_m_K2_s": {"300 K": 13, "600 K": 44, "900 K": 76}, "doping_at_that_power_factor_per_cm3": {"300 K": 1e+21, "600 K": 1e+21, "900 K": 1e+21}, "seebeck_coefficient_at_that_power_factor_microvolt_per_K": {"300 K": 55, "600 K": 105, "900 K": 147}, "with_a_coefficient_of_at_least_100_microvolt_per_K": {"highest_power_factor_over_relaxation_time_1e10_W_per_m_K2_s": {"300 K": 12}, "doping_at_that_power_factor_per_cm3": {"300 K": 2e+20}, "seebeck_coefficient_at_that_power_factor_microvolt_per_K": {"300 K": 110}}, "gap_of_these_bands_eV": 1.11}, "ground_state": {"method": "r²SCAN", "program": "dft", "energy_above_hull_meV_per_atom": 22, "magnetic_order": "none"}, "notes_on_the_results": {"notes": ["The bands are r²SCAN's, corrected by a fit to HSE06's own levels at 98 k-points. Near the edges the fit misses a point that is left out of it by about 16 meV, on average.", "The bands have a gap of 1.11 eV, against a gap of 0.49 eV in r²SCAN with spin–orbit coupling.", "Within 0.3 eV of their top, the valence bands have maxima at a point near k = (0.5, 0.13, −0.5) (2 valleys), at the zone-boundary point k = (0, 0.5, 0.5) (one valley, 0.03 eV lower), at the zone-boundary point k = (0.5, 0.5, −0.5) (one valley, 0.05 eV lower) and at the zone-boundary point k = (0, 0.5, 0.5) (one valley, 0.30 eV lower). Here k is in the reciprocal axes of the conventional cell. Valleys with a barrier of under 15 meV between them count as one.", "The undoped crystal's own electrons and holes change the coefficient by 10 μV/K or more up to 10¹⁸ per cm³ at 900 K, and the second set's often at heavier doping and lower temperature too. Those values hang on the gap, and on giving electrons and holes the same relaxation time.", "The undoped values hang on the gap, and the coefficient above all on the assumption that electrons and holes have the same relaxation time. At 600 K they hold only for a perfect crystal, since a real one's defects can outnumber so few carriers. At 600 K the coefficient can be tens of μV/K off, since the sums count no state over 18 kT from the Fermi level. At 300 K the gap is too wide for the sums to give them.", "The highest power factor is sought among the dopings of 10¹⁷ to 10²¹ per cm³ that give the coefficient the carriers' own sign, and leave the Fermi level within 0.5 eV of the gap. At 300, 600 and 900 K it is still rising at one of those limits. At 300 K its coefficient is under 100 μV/K in size, so the carriers' own conduction of heat would leave a poor thermoelectric.", "The remaining notes are on the crystal's structure and ground state.", "In r²SCAN, a gap as narrow as this crystal's is often half the real one, or less."]}, "run_times": {"this_property": ["r²SCAN+SOC single point with band energies, 7 runs (6 atoms, 216 k-points): from 7 s (bands at 150 k-points) to 24 s (bands at 131 k-points) on 16 vCPUs, summing to 83 s.", "Gaussian-process model of a hybrid's correction to the bands, 4 runs: 1 to 2 s each on 4 vCPUs (AMD EPYC), summing to 7 s.", "HSE06+SOC single point with band energies, 3 runs (6 atoms, 96 k-points, light settings): from 22 s (bands at 25 k-points) to 52 s (bands at 20 k-points) on 16 vCPUs, summing to 1.7 min.", "BoltzTraP2, band interpolation and Boltzmann transport (6 atoms, 6 bands, 659 irreducible k-points): 10 s on 4 vCPUs (AMD EPYC).", "BoltzTraP2, band interpolation and search for valleys (6 atoms, 6 bands, 659 irreducible k-points): 7 s on 4 vCPUs (AMD EPYC).", "Together these used 51 vCPU-minutes."]}}